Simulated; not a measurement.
{"formula": "Ag2ScInO4", "space_group": "P-3m1", "property": "point defect", "of": {"defect": "Mg on In's site"}, "method": {"name": "HSE06 supercell at one k-point, with the atoms held where r²SCAN left them after a search in PBEsol, and corrected for its size", "program": "VASP 6.6.1, with our DFT code for the band gap and the permittivities, and pydefect 0.10.1 for the correction"}, "notes": ["Charges from +1 to −1 were calculated, in a supercell of 72 atoms whose images lie 9.7 Å apart. There, at one mean-value k-point, away from Γ, VASP relaxed eight defect structures with PBEsol, and then, with r²SCAN, the best at each charge that the defect held. A relaxation stops, often at its first step in the second functional, once it is predicted to gain under 4 meV more in the first or 8 meV in the second, and that gain is counted. One that runs out of steps may have up to 50 meV left. The size correction (after Kumagai and Oba) uses a static permittivity of 7.9 to 11.8 by axis.", "Only the nearest neighbours are listed, so longer bonds may be left out.", "The remaining notes are on the crystal's structure and ground state.", "r²SCAN puts Cu's and Ag's filled d levels too high, so such a compound's gap is typically 0.8 to 1.5 eV too narrow, and can close."], "caution": "Some of these results are doubtful; see the notes after them.", "structure": {"cell": {"a": 3.243, "c": 12.524}, "sites": [["Ag", "2d", "1/3", "2/3", 0.246], ["Sc", "1a", 0, 0, 0], ["In", "1b", 0, 0, 0.5], ["O", "2d", "1/3", "2/3", 0.0805], ["O", "2d", "1/3", "2/3", 0.4126]], "relaxed_in": "r²SCAN", "starting_structure": "a calculated one from the Open Quantum Materials Database"}, "values": {"host_band_gap_eV": 2.18, "stable_charges": [0, -1], "further_charges_may_be_stable": true, "transition_levels": [{"charges": "0/-1", "above_valence_band_eV": null, "below_conduction_band_eV": null}]}, "ground_state": {"method": "r²SCAN", "program": "our DFT code", "energy_above_hull_meV_per_atom": 3, "magnetic_order": "none"}, "notes_on_the_results": {"notes": ["VASP then ran HSE06 on two of the defect's structures and on the perfect cell, with the atoms held. Those are the states that were stable in r²SCAN or might become so, and the hybrid hasn't tested any other charge. The valence-band top is the perfect cell's highest level, moved by r²SCAN's step from its k-point to the true top, and the gap of 2.2 eV is HSE06's by our DFT code.", "As the Fermi level rises through the gap, the defect's charge goes from 0 to −1. (0/−1) isn't settled: at a charge of 0, the search for a trapped hole found only one that has at most a quarter of its orbital on any one atom, and whose depth this method can't give. Such a carrier can still be a small polaron that one atom shares with its neighbours. By r²SCAN or r²SCAN+rVV10, with the self-interaction taken out, most that we examined had over two thirds of their orbital on seven atoms. It isn't known whether the defect can turn positive.", "Counting from the valence-band top, the study from r²SCAN's energies, in the same gap, has (0/−1) not settled.", "At a charge of −1, it has 6 O at 2.12 Å, where In had 6 O at 2.17 Å.", "In HSE06 some of the charge is in a band at a charge of 0, so that state is left out.", "These further numbers aren't settled. A state at a charge of 0 isn't counted, since some of the charge is in a band. If it is counted, then by HSE06's own states, at 0 and −1, (0/−1) lies 0.27 eV above the valence-band top. The energy of a hole in a wide orbital depends on the cell. At its one k-point, the perfect crystal's highest filled level lies 0.04 eV below the valence-band top, and the hole gains up to 0.13 eV by exchange with itself."], "on_the_method": {"known_error": "Only two deep acceptors' levels were checked, which were 0.06 and 0.13 eV deeper than measured."}}, "run_times": {"this_property": ["Our DFT code, r²SCAN single point (8 atoms, 98 k-points): 7 s on 4 vCPUs (Intel Xeon).", "Our DFT code, HSE06 single point with band energies (8 atoms, 225 k-points, bands at 2 k-points): 63 s on 16 vCPUs (AMD EPYC).", "Our DFT code, r²SCAN single point with band energies (8 atoms, 225 k-points, bands at 4 k-points): 7 s on 4 vCPUs (Intel Xeon).", "Our DFT code, r²SCAN DFPT Γ-point phonons, permittivity and Born charges with their ground state (8 atoms, 225 k-points, further k-points of its own for the field's response): 25 s on 16 vCPUs (AMD EPYC).", "pydefect, finite-size charge corrections, 11 runs: 2 to 3 s each on 4 vCPUs, summing to 23 s.", "Its runs, timed or not, include those on the perfect crystal, and the semilocal search for the defect's structures."]}}